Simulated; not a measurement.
{"formula": "Sc2CoNi3", "space_group": "P6_3/mmc", "property": "electric field gradients and quadrupole couplings", "method": {"name": "r²SCAN", "program": "our DFT code", "known_error": "In our tests on 74 crystals, none a known magnet or with a U, 83 quadrupole couplings lay typically 10% from the measured ones, but small ones can be far off, and in four salts with nearly degenerate d orbitals Fe's Mössbauer splittings were mostly 1.6 to 3 times too large."}, "notes": ["The gradients are for atoms at rest. Vzz is the tensor's principal value of largest size. A coupling is the size of eQVzz/h, for the isotope's tabulated quadrupole moment Q (Stone, IAEA, INDC(NDS)-0833, 2021).", "The gradient at Ni is less sure than the known error says. In our repeats of gradients over 0.3 × 10²¹ V/m² that passed our other checks, our DFT code's and VASP's sizes differed by over a quarter at 17 of 48 sites of Ni and 12 of 44 of Ir, against 4% of all others.", "The remaining notes are on the crystal's structure and ground state.", "r²SCAN puts the magnetic metals Cr, Fe and Co too low in energy beside many of their compounds, so one that has been made can seem unstable, most of all where that element is among its competing phases.", "r²SCAN can give a metal moments that are too large, or that the real one lacks, and can choose the wrong order."], "caution": "Some of these results are doubtful; see the notes after them.", "values": {"sites": {"Sc": {"Vzz_1e21_V_per_m2": -0.3, "asymmetry": 0.13, "Vzz_axis": "towards a neighbouring Sc", "isotope": "45Sc", "quadrupole_coupling_size_MHz": 1.58, "highest_NQR_line_MHz": 0.337}, "Co": {"Vzz_1e21_V_per_m2": 4.26, "asymmetry": 0.78, "isotope": "59Co", "quadrupole_coupling_size_MHz": 43.2, "highest_NQR_line_MHz": 8.67}, "Ni": {"Vzz_1e21_V_per_m2": -3.2, "asymmetry": 0.19, "isotope": "61Ni", "quadrupole_coupling_size_MHz": 12.6, "highest_NQR_line_MHz": 6.31}}}, "structure": {"cell": {"a": 4.898, "c": 7.855}, "sites": [["Sc", "4f", "1/3", "2/3", 0.0615], ["Co", "2a", 0, 0, 0], ["Ni", "6h", 0.8327, 0.6654, 0.25]], "relaxed_in": "r²SCAN", "starting_structure": "a calculated one from the Alexandria database"}, "ground_state": {"method": "r²SCAN", "program": "our DFT code", "energy_above_hull_meV_per_atom": 45, "magnetic_order": "antiferromagnetic"}, "notes_on_the_results": {"notes": ["Among the atoms of Sc, Vzz lies along 2 different directions.", "At Co and Ni, a coarser mesh of k-points may change the gradient by up to a quarter, or by 0.04 × 10²¹ V/m² where it is small.", "The gradients are those of the magnetic state, whose order, uneven filling of the orbitals or slight distortion can give a site a gradient or an asymmetry that the structure's symmetry forbids. Where it makes a site's atoms differ, the largest is given. Vzz runs from −3.20 to −2.60 at Ni. An NQR line leaves out the hyperfine field of that order, which would split it.", "The remaining notes are on the crystal's structure and ground state.", "In its magnetic order, a distortion strains the crystal by up to 0.7% and shifts atoms by up to 0.05 Å, which is averaged out in the structure that is given."]}, "run_times": {"this_property": ["Our DFT code, r²SCAN single point with electric field gradients, 2 runs (24 atoms, spin-polarised): 87 s (280 k-points) and 10 min (600 k-points) on 16 vCPUs."]}}